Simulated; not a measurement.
{"series": "AlN with 8 X on cation sites and 8 Ti on cation sites, in a cell of 48 formula units, as a film at -3% strain", "what_changes": "the element X", "about": "These values are gathered from the members' own records, and the series may have further members that aren't given here. A pair of members is compared in the methods that have both. The methods disagree on it if two put it in opposite orders, each by more than any stated margin, and it's otherwise too close to tell if one is within that margin. Signs are counted likewise. A percentage is null where the mean size is within the margin. Agreement between methods doesn't show that they're right.", "quantities": [{"quantity": "the wurtzite phase's gap, in eV", "methods_and_checks": ["DFT, from structures that the learned potential PET-MAD proposed. Each semilocal functional has its own relaxations, and any other method is a single point on those of r²SCAN+rVV10. A film is a bulk cell, strained from its own composition's stress-free wurtzite phase. The gap counts a defect's level. The nearest checks against measurements follow. The HSE06 gap, against AlScN, AlBN, AlYN and ZnMgO films: 12% off on 13 values (mark 10%); the changes are 39% off; 7 of 8 go the right way. This missed our marks."], "members": [{"member": "Mg", "r²SCAN+rVV10": 1.7, "r²SCAN": 1.71, "PBEsol": 1.44, "LDA": 1.42, "HSE06": 2.6}, {"member": "Ca", "r²SCAN+rVV10": 1.58, "r²SCAN": 1.58, "PBEsol": 1.34, "LDA": 1.32, "HSE06": 2.44}, {"member": "Zn", "r²SCAN+rVV10": 1.38, "r²SCAN": 1.39, "PBEsol": 1.15, "LDA": 1.12, "HSE06": 2.27}], "agreement": {"margin": 0.03, "all methods": {"on_each_member's_sign": {"agree": 3, "disagree": 0}, "on_each_pair's_order": {"agree": 3, "disagree": 0}}, "r²SCAN against r²SCAN+rVV10": {"on_each_member's_sign": {"agree": 3, "disagree": 0}, "on_each_pair's_order": {"agree": 3, "disagree": 0}, "mean_difference": 0.00667, "mean_absolute_difference_as_percent_of_the_mean_size": 0.4, "mean_absolute_difference_in_changes_between_members_as_percent_of_their_mean_size": 3.1}, "PBEsol against r²SCAN+rVV10": {"on_each_member's_sign": {"agree": 3, "disagree": 0}, "on_each_pair's_order": {"agree": 3, "disagree": 0}, "mean_difference": -0.243, "mean_absolute_difference_as_percent_of_the_mean_size": 15.7, "mean_absolute_difference_in_changes_between_members_as_percent_of_their_mean_size": 9.4}, "LDA against r²SCAN+rVV10": {"on_each_member's_sign": {"agree": 3, "disagree": 0}, "on_each_pair's_order": {"agree": 3, "disagree": 0}, "mean_difference": -0.267, "mean_absolute_difference_as_percent_of_the_mean_size": 17.2, "mean_absolute_difference_in_changes_between_members_as_percent_of_their_mean_size": 6.3}, "HSE06 against r²SCAN+rVV10": {"on_each_member's_sign": {"agree": 3, "disagree": 0}, "on_each_pair's_order": {"agree": 3, "disagree": 0}, "mean_difference": 0.883, "mean_absolute_difference_as_percent_of_the_mean_size": 56.9, "mean_absolute_difference_in_changes_between_members_as_percent_of_their_mean_size": 12.5}}}, {"quantity": "the barrier to uniform reversal by the layered hexagonal structure, in meV per formula unit", "methods_and_checks": ["DFT, from structures that the learned potential PET-MAD proposed. Each semilocal functional has its own relaxations, and any other method is a single point on those of r²SCAN+rVV10. A film is a bulk cell, strained from its own composition's stress-free wurtzite phase. A barrier is its top over the starting state, so it leaves out the larger climb from any lower structure on the way. Barriers have no measured values. The nearest checks against measurements follow, for r²SCAN+rVV10. The steepest slope of a uniform reversal's energy against its polarisation, in stress-free cells, against alloy films' coercive fields: 4.0 times as large on 9 values (mark 50%). This missed our marks. In clamped AlScN it's 6 times. Films switch by nuclei and moving walls. That slope's relative changes, against those of coercive fields: the changes are 39% off; 12 of 14 go the right way. This met our marks."], "members": [{"member": "Mg", "r²SCAN+rVV10": 499.5, "r²SCAN": 503.5, "PBEsol": 460.6, "LDA": 465.2, "HSE06": 495.0}, {"member": "Ca", "r²SCAN+rVV10": 555.3, "r²SCAN": 552.3, "PBEsol": 512.0, "LDA": 511.1, "HSE06": 551.8}, {"member": "Zn", "r²SCAN+rVV10": 565.2, "r²SCAN": 564.0, "PBEsol": 527.4, "LDA": 542.8, "HSE06": 564.6}], "agreement": {"margin": 2.0, "all methods": {"on_each_member's_sign": {"agree": 3, "disagree": 0}, "on_each_pair's_order": {"agree": 3, "disagree": 0}}, "r²SCAN against r²SCAN+rVV10": {"on_each_member's_sign": {"agree": 3, "disagree": 0}, "on_each_pair's_order": {"agree": 3, "disagree": 0}, "mean_difference": -0.0667, "mean_absolute_difference_as_percent_of_the_mean_size": 0.5, "mean_absolute_difference_in_changes_between_members_as_percent_of_their_mean_size": 10.7}, "PBEsol against r²SCAN+rVV10": {"on_each_member's_sign": {"agree": 3, "disagree": 0}, "on_each_pair's_order": {"agree": 3, "disagree": 0}, "mean_difference": -40.0, "mean_absolute_difference_as_percent_of_the_mean_size": 7.4, "mean_absolute_difference_in_changes_between_members_as_percent_of_their_mean_size": 8.4}, "LDA against r²SCAN+rVV10": {"on_each_member's_sign": {"agree": 3, "disagree": 0}, "on_each_pair's_order": {"agree": 3, "disagree": 0}, "mean_difference": -33.6, "mean_absolute_difference_as_percent_of_the_mean_size": 6.2, "mean_absolute_difference_in_changes_between_members_as_percent_of_their_mean_size": 33.2}, "HSE06 against r²SCAN+rVV10": {"on_each_member's_sign": {"agree": 3, "disagree": 0}, "on_each_pair's_order": {"agree": 3, "disagree": 0}, "mean_difference": -2.87, "mean_absolute_difference_as_percent_of_the_mean_size": 0.5, "mean_absolute_difference_in_changes_between_members_as_percent_of_their_mean_size": 5.9}}}, {"quantity": "the barrier on the lowest free path found, in meV per formula unit", "methods_and_checks": ["DFT, from structures that the learned potential PET-MAD proposed. Each semilocal functional has its own relaxations, and any other method is a single point on those of r²SCAN+rVV10. A film is a bulk cell, strained from its own composition's stress-free wurtzite phase. A barrier is its top over the starting state, so it leaves out the larger climb from any lower structure on the way. On a free path the rows of atoms needn't reverse in step, so its barrier depends on the cell's size. The main method is r²SCAN+rVV10. The other methods have only the saddle that is highest in the main one. Barriers have no measured values. The nearest checks against measurements follow, for r²SCAN+rVV10. The steepest slope of a uniform reversal's energy against its polarisation, in stress-free cells, against alloy films' coercive fields: 4.0 times as large on 9 values (mark 50%). This missed our marks. In clamped AlScN it's 6 times. Films switch by nuclei and moving walls. That slope's relative changes, against those of coercive fields: the changes are 39% off; 12 of 14 go the right way. This met our marks."], "members": [{"member": "Mg", "r²SCAN+rVV10": 83.6, "r²SCAN": 80.3, "PBEsol": 80.0, "LDA": 83.0, "HSE06": 79.2}, {"member": "Ca", "r²SCAN+rVV10": 60.1, "r²SCAN": 55.4, "PBEsol": 59.0, "LDA": 62.4, "HSE06": 53.4}, {"member": "Zn", "note": "Its own record lists a doubt. In LDA no saddle was found near the free path's top, so it has no value there.", "r²SCAN+rVV10": 89.6, "r²SCAN": 85.1, "PBEsol": 86.2, "HSE06": 84.1}], "agreement": {"margin": 2.0, "all methods": {"on_each_member's_sign": {"agree": 3, "disagree": 0}, "on_each_pair's_order": {"agree": 3, "disagree": 0}}, "r²SCAN against r²SCAN+rVV10": {"on_each_member's_sign": {"agree": 3, "disagree": 0}, "on_each_pair's_order": {"agree": 3, "disagree": 0}, "mean_difference": -4.17, "mean_absolute_difference_as_percent_of_the_mean_size": 5.4, "mean_absolute_difference_in_changes_between_members_as_percent_of_their_mean_size": 4.7}, "PBEsol against r²SCAN+rVV10": {"on_each_member's_sign": {"agree": 3, "disagree": 0}, "on_each_pair's_order": {"agree": 3, "disagree": 0}, "mean_difference": -2.7, "mean_absolute_difference_as_percent_of_the_mean_size": 3.5, "mean_absolute_difference_in_changes_between_members_as_percent_of_their_mean_size": 8.5}, "HSE06 against r²SCAN+rVV10": {"on_each_member's_sign": {"agree": 3, "disagree": 0}, "on_each_pair's_order": {"agree": 3, "disagree": 0}, "mean_difference": -5.53, "mean_absolute_difference_as_percent_of_the_mean_size": 7.1, "mean_absolute_difference_in_changes_between_members_as_percent_of_their_mean_size": 7.8}, "LDA against r²SCAN+rVV10": {"on_each_member's_sign": {"agree": 2, "disagree": 0}, "on_each_pair's_order": {"agree": 1, "disagree": 0}, "mean_difference": 0.85, "mean_absolute_difference_as_percent_of_the_mean_size": 2.0, "mean_absolute_difference_in_changes_between_members_as_percent_of_their_mean_size": 12.3}}}, {"quantity": "the polarisation that reverses by the layered hexagonal structure, in μC/cm²", "methods_and_checks": ["DFT, from structures that the learned potential PET-MAD proposed. Each semilocal functional has its own relaxations, and any other method is a single point on those of r²SCAN+rVV10. A film is a bulk cell, strained from its own composition's stress-free wurtzite phase. The nearest checks against measurements follow, for r²SCAN+rVV10. The polarisation, against the remanent one of AlScN, AlBN, AlYN, AlGdN, GaScN and ZnMgO films: 7% off on 15 values (mark 10%); the changes are 37% off; 6 of 6 go the right way. This met our marks."], "members": [{"member": "Mg", "r²SCAN+rVV10": 140.3, "r²SCAN": 139.9, "PBEsol": 139.6, "LDA": 141.8}, {"member": "Ca", "r²SCAN+rVV10": 134.2, "r²SCAN": 133.7, "PBEsol": 133.6, "LDA": 135.7}, {"member": "Zn", "r²SCAN+rVV10": 143.8, "r²SCAN": 143.3, "PBEsol": 143.5, "LDA": 146.0}], "agreement": {"margin": 0.3, "all methods": {"on_each_member's_sign": {"agree": 3, "disagree": 0}, "on_each_pair's_order": {"agree": 3, "disagree": 0}}, "r²SCAN against r²SCAN+rVV10": {"on_each_member's_sign": {"agree": 3, "disagree": 0}, "on_each_pair's_order": {"agree": 3, "disagree": 0}, "mean_difference": -0.467, "mean_absolute_difference_as_percent_of_the_mean_size": 0.3, "mean_absolute_difference_in_changes_between_members_as_percent_of_their_mean_size": 1.0}, "PBEsol against r²SCAN+rVV10": {"on_each_member's_sign": {"agree": 3, "disagree": 0}, "on_each_pair's_order": {"agree": 3, "disagree": 0}, "mean_difference": -0.533, "mean_absolute_difference_as_percent_of_the_mean_size": 0.4, "mean_absolute_difference_in_changes_between_members_as_percent_of_their_mean_size": 4.2}, "LDA against r²SCAN+rVV10": {"on_each_member's_sign": {"agree": 3, "disagree": 0}, "on_each_pair's_order": {"agree": 3, "disagree": 0}, "mean_difference": 1.73, "mean_absolute_difference_as_percent_of_the_mean_size": 1.2, "mean_absolute_difference_in_changes_between_members_as_percent_of_their_mean_size": 7.3}}}]}